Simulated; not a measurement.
{"formula": "NiAu2(NH3)2(CN)4", "space_group": "C2/c", "property": "band gap", "method": {"name": "HSE06, without phonons or spin–orbit coupling, but for the values that name the coupling", "program": "dft", "known_error": "In our tests on 44 magnetic insulators of 3d metals, HSE06 missed the measured gap, mostly an edge of absorption, by 0.7 eV on average, and was usually too wide."}, "notes": ["HSE06 can open a false gap in a magnetic chalcogenide, pnictide or intermetallic compound of V, Cr, Fe, Co or Ni that is really a metal, or make a real gap far too wide: in one of our tests three times the measured one.", "That is with the moments along c, and is only an estimate, since a magnet's band edges may be other states in the two methods.", "Coordinates of k are in the reciprocal axes of the conventional cell.", "The remaining notes are on the crystal's structure and ground state.", "r²SCAN+rVV10 can choose the wrong magnetic order, or give one to a crystal that really has none."], "caution": "The crystal's structure or ground state is in some doubt; see the notes after the results.", "values": {"band_gap_eV": 2.2, "gap_type": "direct", "valence_top_at": "zone-boundary point k = (0.5, 0.5, 0)", "conduction_bottom_at": "zone-boundary point k = (0.5, 0.5, 0)", "least_direct_gap_eV": 2.2, "band_gap_with_spin_orbit_eV": 2.06}, "structure": {"cell": {"a": 17.546, "b": 10.155, "c": 6.017, "beta": 109.64}, "sites": [["Ni", "4c", 0.25, 0.25, 0], ["Au", "4a", 0, 0, 0], ["Au", "4e", 0, 0.289, 0.25], ["C", "8f", 0.0995, 0.2934, 0.5281], ["C", "8f", 0.1085, 0.0756, 0.0521], ["N", "8f", 0.1587, 0.2931, 0.6901], ["N", "8f", 0.1706, 0.1228, 0.0714], ["N", "8f", 0.2081, 0.3931, 0.1793], ["H", "8f", 0.1519, 0.4256, 0.0838], ["H", "8f", 0.2038, 0.353, 0.3294], ["H", "8f", 0.2447, 0.4733, 0.2281]], "relaxed_in": "r²SCAN+rVV10", "starting_structure": "a measured one from the Crystallography Open Database"}, "ground_state": {"method": "r²SCAN+rVV10", "program": "dft", "energy_above_hull_meV_per_atom": 177, "band_gap_eV": 1.65, "band_gap_with_spin_orbit_eV": 1.51, "magnetic_order": "antiferromagnetic", "kind_of_order_is_decided_in_this_method": false}, "notes_on_the_results": {"notes": ["The gap with spin–orbit coupling is HSE06's, less the 0.14 eV that the coupling takes from the gap in r²SCAN+rVV10 on this structure.", "The remaining notes are on the crystal's structure and ground state.", "Its volume ends 5% smaller than in the measured structure from which it began.", "The magnetic order is undecided, since the lowest states are too close to rank with confidence.", "The gap depends on the order: in r²SCAN+rVV10 and on the same k-points, another state, with a net moment of 2.0 μB per formula unit, has a gap that is 0.06 eV narrower."]}, "run_times": {"this_property": ["HSE06 single point with band energies (38 atoms, 12 k-points, bands at 1 k-point, spin-polarised): 68 s on 16 vCPUs (AMD EPYC)."]}}